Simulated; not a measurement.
{"formula": "Sr2PdPt4As3", "space_group": "P-4m2", "property": "optical response and colour of a metal", "method": {"name": "r²SCAN", "program": "dft", "known_error": "In our tests on 21 metals, its reflectance near 633 nm missed the measured one by 4 percentage points in the median, but by 19 to 28 in copper, TiN and AuAl₂, and in an earlier test by 38 in VN."}, "notes": ["The spectrum is that of independent particles, without local fields or spin–orbit coupling. The free electrons' damping isn't calculated, but taken as 0.1 eV. The transitions between bands are smeared by 0.1 eV, and their lifetimes, which would smooth peaks and dips, are left out.", "A reflectance is a flat surface's at normal incidence, and the colour is that of its mirror reflection in daylight. They and ε are means over polarisations. The film is free-standing and has that mean ε, and the sunlight is AM1.5G. The sphere is far smaller than the wavelength, and a value for a range is a mean over photon energy. The dip is the lowest clear local minimum from 390 to 750 nm, and its place is only rough.", "The lowest plasmon is taken as the first energy at which ε₁ rises through zero with an ε₂ under 2, or under 5 if that zero is sharp. The strongest peak of energy loss can lie far higher. Over 8 eV ε₁ often grazes zero, so the plasmon can be many eV wide, and another zero could have counted. Its energy hasn't been tested against measurement."], "structure": {"cell": {"a": 4.45, "c": 10.038}, "sites": [["Sr", "2g", 0, 0.5, 0.2428], ["Pd", "1a", 0, 0, 0], ["Pt", "1c", 0.5, 0.5, 0.5], ["Pt", "1d", 0, 0, 0.5], ["Pt", "2g", 0, 0.5, 0.8651], ["As", "1b", 0.5, 0.5, 0], ["As", "2g", 0, 0.5, 0.6257]], "relaxed_in": "r²SCAN", "starting_structure": "a calculated one from the Alexandria database"}, "values": {"unscreened_plasma_energy_of_free_electrons_eV": 3.95, "least_unscreened_plasma_energy_over_polarisations_eV": 2.87, "polarisation_of_plasmon_and_onset": "across c", "lowest_plasmon_eV": 13.81, "interband_onset_eV": null, "reflectance_percent": {"450 nm": 48, "550 nm": 49, "633 nm": 45, "650 nm": 44}, "permittivity_at_633_nm": {"ε1": 3.0, "ε2": 15}, "dip_in_reflectance": {"wavelength_nm": 670, "reflectance_percent": 44}, "interband_ε2": {"0.5 eV": 36, "0.75 eV": 27, "1 eV": 19, "1.25 eV": 15, "1.5 eV": 16, "2 eV": 15, "3 eV": 9.4, "5 eV": 5.9}, "colour_CIELAB": {"L*": 75, "a*": -3, "b*": 1, "C*": 3}, "sunlight_absorbed_by_an_opaque_piece_percent": 48, "daylight_through_a_10_nm_film_percent": 30, "width_of_hyperbolic_range_eV": 0.0, "absorption_of_a_small_sphere_in_water_um2_per_um3": {"400 to 700 nm": 20, "700 to 1350 nm": 8.7}, "mean_interband_ε2_from_800_to_2500_nm": 22}, "ground_state": {"method": "r²SCAN", "program": "dft", "energy_above_hull_meV_per_atom": 103, "magnetic_order": "none"}, "notes_on_the_results": {"notes": ["The free electrons' plasma energy is 3.95 eV (4.4 across c and 2.9 along c). The plasmon is given for light polarised across c, where the crystal conducts best. That polarisation's ε₁ first rises through zero at 1.41 eV, but with an ε₂ of 9.7 that is too damped to count as a plasmon. The lowest zero that is sharp, or has little loss, is the plasmon at 13.81 eV. By axis, the lowest plasmons are: none under 8 eV (a zero at 1.41 eV is too damped) across c and 3.12 eV (a zero at 0.94 eV is too damped) along c.", "For light polarised across c, the ε₂ of the transitions between bands is already over 1 at 0.3 eV, the lowest energy that is looked at, so no onset is given. A clear window, in which it stays under 1 just above the plasmon, is looked for only where the plasmon lies under 5 eV.", "At 633 nm, by axis, ε is 7.4 + 11i across c and −5.7 + 22i along c. Depending on the polarisation, it reflects 38% across c and 60% along c, a contrast of 23 points by the unrounded values.", "Between 0.5 and 5 eV, a small sphere of it in water absorbs with its most prominent peak at 3.00 eV, where its cross-section for each volume is 37 μm² per μm³ and ε is −1.6 + 4.3i for the polarisation that absorbs most. By 5 eV that cross-section has risen further, to 54. The sphere's plasmon needs ε₁ near −3.5 and a small ε₂.", "From 1.67 eV to 3.11 eV, ε₁ is negative for one polarisation and positive for another, and that is the widest of several such stretches. But to count as hyperbolic it has to be larger in size than ε₂ in both, and no such range is 0.05 eV wide. Within that stretch it comes nearest at 2.19 eV, where ε is 5.1 + 14i across c and −6.4 + 17i along c."]}, "run_times": {"this_property": ["r²SCAN single point with independent-particle optics (10 atoms, 294 k-points, 147-point k-mesh for the optics, 174 bands, k·p interpolation between the k-points): 3.0 min on 4 vCPUs (Intel Xeon)."]}}